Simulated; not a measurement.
{"formula": "MnV2Se2S2", "space_group": "C2/m", "property": "lattice thermal conductivity", "of": {"temperature_K": 600}, "method": {"name": "the phonons' Boltzmann equation with three-phonon, four-phonon and isotope scattering but none by spins, and wave-like tunnelling between branches, on forces from r²SCAN", "program": "The DFT code, phono3py 4.13 and FourPhonon 1.3, with our own scripts for the force constants", "known_error": "In our test of r²SCAN near 300 K on 7 crystals with such strongly damped phonons, it was typically a factor of 1.4 from the measured value, and mostly too low. None of those was a metal or a magnet, or held hydrogen."}, "notes": ["The crystal is taken as perfectly ordered, and any mixing of its elements on one kind of site, as in a solid solution, would usually lower the conductivity, and greatly if their masses differ widely.", "The conductivity is a mean over directions, for the perfect lattice as it is at 0 K, whether or not that survives to this temperature.", "The force constants were fitted to the forces in 206 randomly displaced supercells, without the long-range forces of Born charges, for which the crystal's gap in r²SCAN is too narrow.", "The forces are those of the ferrimagnetic state that was calculated, at 0 K. Heat that the spins carry is left out, and so is their scattering of phonons. That scattering would lower the lattice's part, above all where the spins are disordered. In our test at 300 K, MnF₂, MnO and MnTe, and NiO and Fe₂O₃ with a U, came out at 0.7 to 1.4 times their measured conductivities, but Cr₂O₃ at 3.4 times.", "The strongest bonds set the cubic forces' share, which says little of a loosely held atom.", "The carriers' medians are weighted by the heat that each mode carries, and that of the free path needn't be the product of the other two. These medians follow whichever modes still carry the heat, so more scattering can raise them.", "Branches are counted from the lowest at each wavevector.", "The phonons' mesh has 1,530 wavevectors, and a listed mode's share of the heat is that of all its equivalent wavevectors together. The modes nearest Γ also stand for the longer waves that the mesh misses, so their shares, and those of the lowest frequencies, depend on the mesh.", "Tunnelling between branches is in the conductivity, and is left out of the shares of the heat and of the medians.", "The heat capacity and the diffusivity too are the vibrations' alone.", "Wavevectors q are in the reciprocal axes of the conventional cell.", "The remaining notes are on the crystal's structure and ground state.", "r²SCAN can choose the wrong magnetic order, or give one to a crystal that really has none."], "caution": "Some of these results are doubtful; see the notes after them.", "structure": {"cell": {"a": 13.072, "b": 3.572, "c": 6.083, "beta": 113.93}, "sites": [["Mn", "2a", 0, 0, 0], ["V", "4i", 0.2543, 0, 0.2806], ["Se", "4i", 0.118, 0, 0.4681], ["S", "4i", 0.3564, 0, 0.0077]], "relaxed_in": "r²SCAN", "starting_structure": "a calculated one from the Open Quantum Materials Database"}, "values": {"conductivity_W_per_m_K": 1.9, "conductivity_by_axis_W_per_m_K": {"a": 1.5, "b": 2.5, "c": 2.0}, "principal_conductivities_W_per_m_K": [1.3, 2.1, 2.5], "isotopically_pure_conductivity_W_per_m_K": 1.9, "conductivity_in_100_nm_grains_W_per_m_K": 1.6, "conductivity_by_axis_within_one_100_nm_grain_W_per_m_K": {"a": 1.2, "b": 2.1, "c": 1.7}, "frequency_below_which_heat_is_carried_in_100_nm_grains_cm-1": {"50%": 70, "90%": 208}, "percent_of_heat_by_the_lowest_three_branches_in_100_nm_grains": 72, "lattice_thermal_diffusivity_mm2_per_s": 0.88, "isochoric_heat_capacity_MJ_per_m3_K": 2.19, "heat_carriers": {"median_free_path_nm": 9.6, "median_speed_km_per_s": 2.8, "median_lifetime_ps": 3.4, "percent_of_heat_capacity_that_carries_half_the_heat": 1.1}, "frequency_below_which_heat_is_carried_cm-1": {"50%": 63, "90%": 165}, "percent_of_heat_by_frequency_cm-1": {"0 to 25": 8, "25 to 50": 29, "50 to 75": 25, "75 to 100": 12, "100 to 125": 7, "125 to 150": 5, "150 to 175": 3, "175 to 200": 1, "200 to 225": 2, "225 to 250": 3, "over 250": 4}, "percent_of_heat_by_branch": {"1": 19, "2": 30, "3": 28, "4": 3, "5": 3, "6": 3, "7 to 21": 14}, "modes_that_carry_the_most_heat": [{"branch": 3, "at": "q = (0, 1/17, 0)", "equivalent_wavevectors": 2, "frequency_cm-1": 29, "speed_km_per_s": 5.3, "lifetime_ps": 22, "percent_of_heat": 2.7}, {"branch": 3, "at": "q = (1/5, 0, −1/9)", "equivalent_wavevectors": 2, "frequency_cm-1": 37, "speed_km_per_s": 5.4, "lifetime_ps": 16, "percent_of_heat": 2.2}, {"branch": 3, "at": "q = (1/5, 0, 0)", "equivalent_wavevectors": 2, "frequency_cm-1": 27, "speed_km_per_s": 4.8, "lifetime_ps": 21, "percent_of_heat": 2.0}, {"branch": 3, "at": "q = (0, 0, 1/9)", "equivalent_wavevectors": 2, "frequency_cm-1": 36, "speed_km_per_s": 5.3, "lifetime_ps": 15, "percent_of_heat": 2.0}, {"branch": 3, "at": "q = (0, 1/17, 1/9)", "equivalent_wavevectors": 4, "frequency_cm-1": 46, "speed_km_per_s": 5.2, "lifetime_ps": 7.8, "percent_of_heat": 1.7}, {"branch": 3, "at": "q = (1/5, 1/17, −1/9)", "equivalent_wavevectors": 4, "frequency_cm-1": 45, "speed_km_per_s": 5.1, "lifetime_ps": 7.9, "percent_of_heat": 1.6}, {"branch": 2, "at": "q = (1/5, 1/17, −1/9)", "equivalent_wavevectors": 4, "frequency_cm-1": 29, "speed_km_per_s": 3.3, "lifetime_ps": 18, "percent_of_heat": 1.6}, {"branch": 1, "at": "q = (1/5, 1/17, 0)", "equivalent_wavevectors": 4, "frequency_cm-1": 23, "speed_km_per_s": 2.9, "lifetime_ps": 20, "percent_of_heat": 1.3}], "heat_capacity_weighted_anharmonic_linewidth_percent_of_frequency": 5.1, "cubic_forces_at_classical_thermal_displacements_percent_of_harmonic": 24, "four_phonon_percent_of_heat_carrying_phonons_scattering": 14, "tunnelling_percent_of_conductivity": 13}, "ground_state": {"method": "r²SCAN", "program": "dft", "energy_above_hull_meV_per_atom": 37, "magnetic_order": "ferrimagnetic", "kind_of_order_is_decided_in_this_method": false}, "notes_on_the_results": {"notes": ["The direction of the lowest principal value lies 8° from the normal to b and c.", "The conductivity would be 16% higher without four-phonon scattering, and unchanged in the relaxation-time approximation.", "Our own correction for the longest sound waves, which phono3py's mesh samples poorly, gives 9% of the conductivity.", "The grains' walls are taken to scatter every phonon. The conductivity in grains includes 0.25 W/(m K) of tunnelling, which was calculated again with the walls' scattering added to the modes' widths. The values by axis within one grain include tunnelling.", "Tunnelling isn't calculated again for the mean values without four-phonon scattering and with one isotope of each element, but is held at 0.25 W/(m K).", "By the fitted force constants, the lowest optical mode at Γ is 85 cm⁻¹, moving the atoms mostly along b, with 82% of its kinetic energy on Mn and 13% on Se; and the lowest mode of the waves that double the cell, at the zone-boundary point q = (1, 0, 0), is 43 cm⁻¹, moving the atoms mostly along b, with 55% of its kinetic energy on Se, 32% on V and 13% on S. A mode can be low because its atoms are heavy, so these shares needn't show which atom is held most loosely.", "At 600 K its phonons are strongly damped. Heat then also shifts their frequencies, which is left out, and can change the value by a third or more.", "A separate calculation of its harmonic spectrum, by frozen waves, found no imaginary mode at its own wavevectors.", "The remaining notes are on the crystal's structure and ground state.", "The magnetic order is undecided, since the lowest states are too close to rank with confidence.", "The gap depends on the order: in r²SCAN and on the same k-points, another state, with opposed spins and no net moment, has a gap that is 0.15 eV wider.", "Calculated moments can open a gap as narrow as this crystal's in one that is really a metal, as r²SCAN's do in TaSe₂, though a real gap may also be wider."]}, "run_times": {"this_property": ["Drawing of randomly displaced supercells: 1 s on 4 vCPUs (AMD EPYC).", "r²SCAN single point, 210 runs (spin-polarised): from 11 s (21 atoms, 36 k-points) to 2.8 min (35 atoms, 36 k-points) on 16 vCPUs, summing to 2.6 h.", "phono3py and FourPhonon, phonon Boltzmann transport with three-phonon scattering and randomly sampled four-phonon processes, after a fit of force constants to given forces (7 atoms, 1,530 three-phonon q-points): 5.3 min on 16 vCPUs (Intel Xeon).", "Together these used 42 vCPU-hours."]}}